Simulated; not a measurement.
{"formula": "HfZr2NiIr2Ga3", "space_group": "Amm2", "property": "electric field gradients and quadrupole couplings", "method": {"name": "r²SCAN", "program": "our DFT code", "known_error": "These runs use's own PAW data, which differ from the ground state's."}, "notes": ["The gradients are for atoms at rest. Vzz is the tensor's principal value of largest size. A coupling is the size of eQVzz/h, for the isotope's tabulated quadrupole moment Q (Stone, IAEA, INDC(NDS)-0833, 2021). A site's number counts its element's sites in the structure's order.", "Spin–orbit coupling is left out, which can move the gradients at and beside Hf and Ir. In our tests it moved some heavy elements' by next to nothing, and Bi's in Bi₂Se₃ by over half."], "caution": "Some of these results are doubtful; see the notes after them.", "values": {"sites": {"Hf": {"Vzz_1e21_V_per_m2": 17.8, "asymmetry": 0.32, "isotope": "177Hf", "quadrupole_coupling_size_MHz": 1452, "highest_NQR_line_MHz": 308}, "Zr": {"Vzz_1e21_V_per_m2": 6.42, "asymmetry": 0.39, "isotope": "91Zr", "quadrupole_coupling_size_MHz": 27.3, "highest_NQR_line_MHz": 7.96}, "Ni": {"Vzz_1e21_V_per_m2": 3.97, "asymmetry": 0.1, "isotope": "61Ni", "quadrupole_coupling_size_MHz": 15.6, "highest_NQR_line_MHz": 7.8}, "Ir": {"Vzz_1e21_V_per_m2": 43.1, "asymmetry": 0.04, "Vzz_axis": "along a", "isotope": "191Ir", "quadrupole_coupling_size_MHz": 850, "highest_NQR_line_MHz": 425}, "Ga1": {"Vzz_1e21_V_per_m2": 4.29, "asymmetry": 0.88, "isotope": "69Ga", "quadrupole_coupling_size_MHz": 17.8, "highest_NQR_line_MHz": 9.96}, "Ga2": {"Vzz_1e21_V_per_m2": 4.13, "asymmetry": 0.69, "isotope": "69Ga", "quadrupole_coupling_size_MHz": 17.1, "highest_NQR_line_MHz": 9.19}}}, "structure": {"cell": {"a": 3.265, "b": 12.52, "c": 7.257}, "sites": [["Hf", "2a", 0, 0, 0], ["Zr", "4d", 0, 0.1955, 0.4146], ["Ni", "2a", 0, 0, 0.611], ["Ir", "4e", 0.5, 0.1654, 0.1093], ["Ga", "2b", 0.5, 0, 0.3497], ["Ga", "4e", 0.5, 0.1301, 0.741]], "relaxed_in": "r²SCAN", "starting_structure": "a calculated one from the Open Quantum Materials Database"}, "ground_state": {"method": "r²SCAN", "program": "our DFT code", "energy_above_hull_meV_per_atom": 1, "magnetic_order": "none"}, "notes_on_the_results": {"notes": ["By Löwdin's projections in our DFT code, Ir's d orbitals hold 7.97 electrons, and dxy + dx²−y² − (dxz + dyz)/2 − dz² is +0.09, with z along the axis of Vzz. These counts move charge from anions to cations, so they compare only between sites with like neighbours, and to about 0.03 electron. A positive imbalance makes Vzz more positive, but uneven p orbitals, which aren't counted, often outweigh it.", "The gradient at Ir is less sure than the known error says.", "The gradient at Ni is less sure than the known error says. In our repeats of gradients over 0.3 × 10²¹ V/m² that passed our other checks, our DFT code's and VASP's sizes differed by over a quarter at 17 of 48 sites of Ni, against 4% of the sites of most other elements.", "At Hf, Zr, Ni, Ga1 and Ga2, a coarser mesh of k-points may change the gradient by up to a quarter, or by 0.04 × 10²¹ V/m² where it is small.", "Where the asymmetry is near 1, Vzz's sign and axis say little."]}, "run_times": {"this_property": ["Our DFT code, r²SCAN single point with electric field gradients (9 atoms, 2,688 k-points): 1.8 min on 4 vCPUs (AMD EPYC).", "Our DFT code, r²SCAN single point with electric field gradients on a coarser k-mesh as a check (9 atoms, 1,344 k-points): 2.5 min on 4 vCPUs (Intel Xeon).", "Our DFT code, r²SCAN single point (9 atoms, 600 k-points): 72 s on 4 vCPUs (AMD EPYC).", "Together these used 22 vCPU-minutes."]}}